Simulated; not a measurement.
{"formula": "Ca2Zn3Si", "space_group": "Fmmm", "property": "surface energy and work function", "of": {"face": "(0 0 1)", "terminations": ["2 Ca, with 2 Zn at 1.27 Å beneath it as cut", "2 Zn, with ZnSi at 1.26 Å beneath it as cut"]}, "method": {"name": "r²SCAN on a slab", "program": "dft", "known_error": "In our r²SCAN tests, work functions were 0.2 eV too low on average and up to 0.7 (37 faces of 16 crystals), and five elements' mean surface energies within 21% of measurement; compounds' are untested."}, "notes": ["The surface stress is rough: in our test on one face of a metal, it went from 0.8 to 1.9 N/m with the mesh and the thickness.", "The cut breaks 30.5 Ca–Zn (3.14 to 3.15 Å), 6.1 Ca–Si (3.15 Å) and 6.1 Zn–Zn (2.54 Å) bonds per nm², for the two new faces together.", "The slab's two sides differ, so its energy and stress are their means, and any pair of numbers is in the order of the terminations.", "The slab is bare and stoichiometric. A learned potential (PET-OMat) chose its cut and starting positions, from which r²SCAN relaxed it, with its middle held. A reconstruction may have been missed, and no other thickness was tried."], "caution": "Some of these results are doubtful; see the notes after them.", "structure": {"cell": {"a": 7.467, "b": 8.794, "c": 15.146}, "sites": [["Ca", "8f", 0.25, 0.25, 0.25], ["Ca", "8g", 0.2429, 0, 0], ["Zn", "8i", 0, 0, 0.1691], ["Zn", "16m", 0, 0.2451, 0.4163], ["Si", "8i", 0, 0, 0.3354]], "relaxed_in": "r²SCAN", "starting_structure": "a calculated one from the Alexandria database", "slab": {"atoms": 24, "thickness_A": 15.1, "surface_cell": {"a": 5.77, "b": 5.77, "gamma": 99.3}}}, "values": {"mean_surface_energy_J_per_m2": 1.19, "work_function_eV": [2.8, 3.72], "mean_tensile_surface_stress_averaged_over_directions_N_per_m": 0.3, "outer_atoms_move_out_from_slab_middle_A": [{"Ca": -0.11}, {"Zn": -0.2}]}, "ground_state": {"method": "r²SCAN", "program": "dft", "energy_above_hull_meV_per_atom": 40, "magnetic_order": "none"}, "notes_on_the_results": {"notes": ["Relaxed in a learned potential, the crystal itself gains a little by distorting, which may have lowered this surface energy by up to 0.05 J/m².", "Another cut of this face gives 1.1 J/m².", "Another cut of this face gives 1.25 J/m²."]}, "run_times": {"this_property": ["The learned potential PET-OMat, first guess at the structure, which DFT may not use (12 atoms): 9 s on 4 vCPUs (Intel Xeon).", "The learned potential PET-OMat, screening and relaxations of candidate slabs, 4 runs (at most 112 atoms): from 80 s (1 face) to 8.4 min (13 faces) on 16 vCPUs, summing to 15 min.", "r²SCAN relaxation in a fixed cell, 6 runs (cell with vacuum): from 21 s (48 atoms, 25 k-points, 5 steps) to 87 s (48 atoms, 25 k-points, 4 steps) on 16 vCPUs, summing to 5.6 min.", "r²SCAN single point, 9 runs: from 26 s (12 atoms, 840 k-points) to 2.6 min (24 atoms, 504 k-points) on 16 vCPUs, summing to 9.7 min.", "r²SCAN single point (12 atoms, 910 k-points): 2.8 min on 4 vCPUs (Intel Xeon 6975P-C).", "Together these used 8.2 vCPU-hours.", "These runs were for 6 cuts of its faces together."]}}